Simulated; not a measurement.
{"series": "Capture at the (0/-1) level of v_N in wurtzite AlN, alone and with a neighbouring defect", "what_changes": "the neighbour", "about": "These values are gathered from the members' own records, and the series may have further members that aren't given here. A pair of members is compared in the methods that have both. The methods disagree on it if two put it in opposite orders, each by more than any stated margin, and it's otherwise too close to tell if one is within that margin. Signs are counted likewise. A percentage is null where the mean size is within the margin. Agreement between methods doesn't show that they're right.", "quantities": [{"quantity": "the level above the valence band, in eV", "methods_and_checks": ["DFT, in supercells of 120 to 224 sites, with the screened hybrid HSE06, r²SCAN with 1/ε∞ of exact exchange (DD-r²SCAN), the middle-range hybrid HISS and plain r²SCAN. Each has its own band edges and its own curves, along the line between the two charges' minima. A small v is a vacancy. HSE06's levels passed their lab check, missing 55 measured ones, mostly in Si, Ge and GaN, by 0.13 eV on average (10% of the gap), while HISS's and r²SCAN's failed it. HSE06's differences within a host missed by 0.14 eV, nearly their own mean size, its only three in oxides were about 0.4 eV too shallow, and no gate oxide or silicon nitride was checked."], "members": [{"member": "v_N", "note": "Its own record has further notes.", "HSE06": 4.76, "DD-r²SCAN": 5.46, "HISS": 5.41, "r²SCAN": 4.29}, {"member": "v_Al–v_N", "note": "Its own record has further notes.", "HSE06": 2.39, "DD-r²SCAN": 2.85, "HISS": 2.91, "r²SCAN": 1.72}, {"member": "v_N–H_i", "HSE06": 4.75, "DD-r²SCAN": 5.27, "HISS": 5.35, "r²SCAN": 4.14}, {"member": "Li_Al–v_N", "HSE06": 2.06, "DD-r²SCAN": 2.66, "HISS": 2.62, "r²SCAN": 1.55}, {"member": "Be_Al–v_N", "HSE06": 5.09, "DD-r²SCAN": 5.61, "HISS": 5.69, "r²SCAN": 4.47}, {"member": "B_Al–v_N", "note": "Its own record has further notes.", "HSE06": 4.73, "DD-r²SCAN": 5.28, "HISS": 5.24, "r²SCAN": 4.19}, {"member": "C_N–v_N", "note": "Its own record has further notes.", "HSE06": 4.62, "DD-r²SCAN": 5.13, "HISS": 5.21, "r²SCAN": 4.0}, {"member": "Mg_Al–v_N", "HSE06": 4.84, "DD-r²SCAN": 5.35, "HISS": 5.44, "r²SCAN": 4.22}, {"member": "Si_Al–v_N", "note": "Its own record has further notes.", "HSE06": 4.75, "DD-r²SCAN": 5.24, "HISS": 5.34, "r²SCAN": 4.1}, {"member": "S_N–v_N", "note": "Its own record has further notes.", "HSE06": 4.9, "DD-r²SCAN": 5.39, "HISS": 5.5, "r²SCAN": 4.25}, {"member": "Ca_Al–v_N", "HSE06": 4.6, "DD-r²SCAN": 5.11, "HISS": 5.18, "r²SCAN": 3.99}, {"member": "Sc_Al–v_N", "HSE06": 4.23, "DD-r²SCAN": 4.71, "HISS": 4.77, "r²SCAN": 3.61}, {"member": "Zn_Al–v_N", "HSE06": 4.87, "DD-r²SCAN": 5.38, "HISS": 5.47, "r²SCAN": 4.23}, {"member": "Ga_Al–v_N", "note": "Its own record has further notes.", "HSE06": 4.46, "DD-r²SCAN": 5.12, "HISS": 5.08, "r²SCAN": 3.94}, {"member": "Ge_Al–v_N", "note": "-1 is never the stable charge. Its own record has further notes.", "HSE06": 4.72, "DD-r²SCAN": 5.22, "HISS": 5.32, "r²SCAN": 4.07}, {"member": "Y_Al–v_N", "note": "Its own record has further notes.", "HSE06": 4.34, "DD-r²SCAN": 4.83, "HISS": 4.88, "r²SCAN": 3.75}, {"member": "Zr_Al–v_N", "HSE06": 4.21, "DD-r²SCAN": 4.81, "HISS": 4.79, "r²SCAN": 3.69}, {"member": "Hf_Al–v_N", "note": "Its own record has further notes.", "HSE06": 4.28, "DD-r²SCAN": 4.88, "HISS": 4.86, "r²SCAN": 3.75}], "agreement": {"margin": 0.03, "all methods": {"on_each_member's_sign": {"agree": 18, "disagree": 0}, "on_each_pair's_order": {"agree": 130, "disagree": 7, "too_close_to_tell": 16}}, "DD-r²SCAN against HSE06": {"on_each_member's_sign": {"agree": 18, "disagree": 0}, "on_each_pair's_order": {"agree": 133, "disagree": 4, "too_close_to_tell": 16}, "mean_difference": 0.539, "mean_absolute_difference_as_percent_of_the_mean_size": 12.3, "mean_absolute_difference_in_changes_between_members_as_percent_of_their_mean_size": 9.5}, "HISS against HSE06": {"on_each_member's_sign": {"agree": 18, "disagree": 0}, "on_each_pair's_order": {"agree": 137, "disagree": 0, "too_close_to_tell": 16}, "mean_difference": 0.581, "mean_absolute_difference_as_percent_of_the_mean_size": 13.3, "mean_absolute_difference_in_changes_between_members_as_percent_of_their_mean_size": 5.3}, "r²SCAN against HSE06": {"on_each_member's_sign": {"agree": 18, "disagree": 0}, "on_each_pair's_order": {"agree": 134, "disagree": 3, "too_close_to_tell": 16}, "mean_difference": -0.591, "mean_absolute_difference_as_percent_of_the_mean_size": 13.5, "mean_absolute_difference_in_changes_between_members_as_percent_of_their_mean_size": 9.1}}}, {"quantity": "the mean of the two charges' relaxation energies, in eV", "methods_and_checks": ["DFT, in supercells of 120 to 224 sites, with the screened hybrid HSE06, r²SCAN with 1/ε∞ of exact exchange (DD-r²SCAN), the middle-range hybrid HISS and plain r²SCAN. Each has its own band edges and its own curves, along the line between the two charges' minima. A small v is a vacancy. These missed their lab check: 20 in HSE06, mostly in GaN, were too large by 0.17 eV on average (53% of their mean), as an offset and not a factor, though changes within a host were good to 28%."], "members": [{"member": "v_N", "note": "Its own record has further notes.", "HSE06": 0.83, "DD-r²SCAN": 0.87}, {"member": "v_Al–v_N", "note": "Its own record has further notes.", "HSE06": 1.33, "DD-r²SCAN": 1.4, "HISS": 1.46, "r²SCAN": 1.17}, {"member": "v_N–H_i", "DD-r²SCAN": 0.95, "HISS": 0.97, "r²SCAN": 0.88}, {"member": "Li_Al–v_N", "DD-r²SCAN": 1.19, "HISS": 1.25, "r²SCAN": 1.08}, {"member": "Be_Al–v_N", "HSE06": 0.81, "DD-r²SCAN": 0.87, "r²SCAN": 0.8}, {"member": "B_Al–v_N", "note": "Its own record has further notes.", "DD-r²SCAN": 1.65, "HISS": 1.71, "r²SCAN": 1.53}, {"member": "C_N–v_N", "note": "Its own record has further notes.", "HSE06": 0.92, "DD-r²SCAN": 0.97, "HISS": 1.0, "r²SCAN": 0.9}, {"member": "Mg_Al–v_N", "HSE06": 0.83, "DD-r²SCAN": 0.88, "HISS": 0.91, "r²SCAN": 0.83}, {"member": "Si_Al–v_N", "note": "Its own record has further notes.", "HSE06": 0.8, "DD-r²SCAN": 0.84, "HISS": 0.87, "r²SCAN": 0.79}, {"member": "S_N–v_N", "note": "Its own record has further notes.", "HSE06": 0.85, "DD-r²SCAN": 0.92, "HISS": 0.94, "r²SCAN": 0.85}, {"member": "Ca_Al–v_N", "HSE06": 0.8, "DD-r²SCAN": 0.85, "HISS": 0.87, "r²SCAN": 0.79}, {"member": "Sc_Al–v_N", "HSE06": 0.74, "DD-r²SCAN": 0.79, "HISS": 0.8, "r²SCAN": 0.73}, {"member": "Zn_Al–v_N", "HSE06": 0.85, "DD-r²SCAN": 0.91, "HISS": 0.94, "r²SCAN": 0.85}, {"member": "Ga_Al–v_N", "note": "Its own record has further notes.", "HSE06": 0.78, "DD-r²SCAN": 0.83, "HISS": 0.85, "r²SCAN": 0.77}, {"member": "Ge_Al–v_N", "note": "-1 is never the stable charge. Its own record has further notes.", "HSE06": 0.77, "HISS": 0.84, "r²SCAN": 0.77}, {"member": "Y_Al–v_N", "note": "Its own record has further notes.", "HSE06": 0.75, "DD-r²SCAN": 0.78, "HISS": 0.8, "r²SCAN": 0.73}, {"member": "Zr_Al–v_N", "HSE06": 0.68, "DD-r²SCAN": 0.71, "HISS": 0.73, "r²SCAN": 0.67}, {"member": "Hf_Al–v_N", "note": "Its own record has further notes.", "HSE06": 0.69, "DD-r²SCAN": 0.72, "HISS": 0.74, "r²SCAN": 0.67}]}, {"quantity": "the classical barrier to capturing an electron, in eV, where the level is in the gap and the curves give one under 2.5", "methods_and_checks": ["DFT, in supercells of 120 to 224 sites, with the screened hybrid HSE06, r²SCAN with 1/ε∞ of exact exchange (DD-r²SCAN), the middle-range hybrid HISS and plain r²SCAN. Each has its own band edges and its own curves, along the line between the two charges' minima. A small v is a vacancy. These missed their lab check: half of 16 in HSE06 were 0.12 to 2.3 eV where the measured activation energy is under 0.09, so a high one doesn't show that the real capture is slow."], "members": [{"member": "v_N", "note": "Its own record has further notes.", "HSE06": 0.0, "DD-r²SCAN": 0.03, "HISS": 0.03, "r²SCAN": 0.01}, {"member": "v_Al–v_N", "note": "Its own record has further notes."}, {"member": "v_N–H_i", "note": "DD-r²SCAN's and HISS's rest on an extended curve.", "HSE06": 0.0, "DD-r²SCAN": 0.05, "HISS": 0.03, "r²SCAN": 0.0}, {"member": "Li_Al–v_N"}, {"member": "Be_Al–v_N", "note": "DD-r²SCAN's and HISS's rest on an extended curve.", "HSE06": 0.03, "DD-r²SCAN": 0.01, "HISS": 0.0, "r²SCAN": 0.04}, {"member": "B_Al–v_N", "note": "Its own record has further notes.", "DD-r²SCAN": 0.02, "HISS": 0.03}, {"member": "C_N–v_N", "note": "Its own record has further notes. HSE06's, DD-r²SCAN's and HISS's rest on an extended curve.", "HSE06": 0.0, "DD-r²SCAN": 0.09, "HISS": 0.05, "r²SCAN": 0.0}, {"member": "Mg_Al–v_N", "note": "DD-r²SCAN's and HISS's rest on an extended curve.", "HSE06": 0.0, "DD-r²SCAN": 0.05, "HISS": 0.03, "r²SCAN": 0.01}, {"member": "Si_Al–v_N", "note": "Its own record has further notes. HSE06's, DD-r²SCAN's and HISS's rest on an extended curve.", "HSE06": 0.0, "HISS": 0.05, "r²SCAN": 0.0}, {"member": "S_N–v_N", "note": "Its own record has further notes.", "HSE06": 0.01, "DD-r²SCAN": 0.04, "HISS": 0.02, "r²SCAN": 0.01}, {"member": "Ca_Al–v_N", "note": "HSE06's, DD-r²SCAN's, HISS's and r²SCAN's rest on an extended curve.", "HSE06": 0.01, "r²SCAN": 0.0}, {"member": "Sc_Al–v_N"}, {"member": "Zn_Al–v_N", "note": "DD-r²SCAN's and HISS's rest on an extended curve.", "HSE06": 0.0, "DD-r²SCAN": 0.05, "HISS": 0.02, "r²SCAN": 0.01}, {"member": "Ga_Al–v_N", "note": "Its own record has further notes.", "HSE06": 0.05, "r²SCAN": 0.02}, {"member": "Ge_Al–v_N", "note": "-1 is never the stable charge. Its own record has further notes. HSE06's, DD-r²SCAN's, HISS's and r²SCAN's rest on an extended curve.", "HSE06": 0.0, "HISS": 0.07, "r²SCAN": 0.0}, {"member": "Y_Al–v_N", "note": "Its own record has further notes.", "HSE06": 0.09, "DD-r²SCAN": 0.36, "HISS": 0.29, "r²SCAN": 0.06}, {"member": "Zr_Al–v_N", "note": "HSE06's, DD-r²SCAN's, HISS's and r²SCAN's rest on an extended curve."}, {"member": "Hf_Al–v_N", "note": "Its own record has further notes. HSE06's, DD-r²SCAN's, HISS's and r²SCAN's rest on an extended curve."}]}]}